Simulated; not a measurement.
{"formula": "S", "space_group": "Cc", "property": "spin–orbit splittings at the band edges", "method": {"name": "r²SCAN with spin–orbit coupling", "program": "dft", "known_error": "In our tests on 11 semiconductors with no atom heavier than tellurium, r²SCAN's split-off energies were typically 5% under the measured ones (in Carrier and Wei, arXiv:cond-mat/0403409), while its gaps are usually too narrow, and its spin splittings have had only one test against measurement (Sakano et al., arXiv:1205.3005)."}, "notes": ["The bands, and so the gap, were made self-consistent with spin–orbit coupling, with no atom moved.", "Coordinates of k are in the reciprocal axes of the conventional cell.", "The remaining notes are on the crystal's structure and ground state.", "Another structure of this formula, a measured one (COD 9011362) in space group Fddd, made of separate S₈ molecules, lies 84 meV per atom below the crystal.", "The gap in r²SCAN+rVV10 is typically 20 to 30% too narrow, by our tests."], "structure": {"cell": {"a": 7.655, "b": 14.708, "c": 5.772, "beta": 113.18}, "sites": [["S", "4a", 0, 0.0422, 0], ["S", "4a", 0.1168, 0.3323, 0.4725], ["S", "4a", 0.2106, 0.2004, 0.5088], ["S", "4a", 0.3294, 0.1707, 0.8895], ["S", "4a", 0.3532, 0.4411, 0.1334]], "relaxed_in": "r²SCAN+rVV10", "starting_structure": "a calculated one from the Open Quantum Materials Database"}, "values": {"r²SCAN_gap_without_the_coupling_eV": 2.16, "r²SCAN_gap_with_the_coupling_eV": 2.16, "valence_top_at": "Γ", "conduction_bottom_at": "near k = (0.46, 0, −0.48)", "valence_spin_splitting_meV": 0, "valence_spin_splitting_coefficient_α_eV_Å": "under 0.05", "conduction_spin_splitting_meV": 4}, "measured": ["Measured on S (Fddd): band gap 2.65 eV (direct).", "Measured on S (native sulfur, Fddd): band gap 2.6 eV (approximate).", "Measured on S (Fddd): band gap 2.5 eV."], "ground_state": {"method": "r²SCAN+rVV10", "program": "dft", "energy_above_hull_meV_per_atom": 84, "magnetic_order": "none"}, "notes_on_the_results": {"notes": ["Without the coupling, neither edge is a threefold level that lies clear of the other bands, so no split-off energy is given.", "Spins at the valence edge: the band's two branches lie within 1 meV of each other. Near Γ they have no splitting that is linear in k, or one with a coefficient under 0.05 eV Å. The fit gives about 0.025, which is too small to be resolved here.", "Spins at the conduction edge: the band's two branches lie 4.0 meV apart. The edge is a valley away from the k-points at which time reversal makes them meet, so it has no linear coefficient."]}, "run_times": {"this_property": ["r²SCAN single point, 2 runs (10 atoms): 7 s (36 k-points) and 14 s (144 k-points) on 4 vCPUs (Intel Xeon).", "r²SCAN single point with band energies (10 atoms, 36 k-points, bands at 99 k-points): 10 s on 16 vCPUs (AMD EPYC).", "r²SCAN single point with band energies (10 atoms, 36 k-points, bands at 38 k-points): 15 s on 4 vCPUs (Intel Xeon).", "r²SCAN+SOC single point with band energies (10 atoms, 36 k-points, with a search for the band edges over many further k-points): 22 s on 16 vCPUs (AMD EPYC).", "Together these used 11 vCPU-minutes."]}}